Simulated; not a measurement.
{"formula": "Mg3FeRh4", "space_group": "Pmmm", "property": "electric field gradients and quadrupole couplings", "method": {"name": "r²SCAN", "program": "dft", "known_error": "In our tests on 74 crystals, none a known magnet or with a U, 83 quadrupole couplings lay typically 10% from the measured ones, but small ones can be far off, and in four salts with nearly degenerate d orbitals Fe's Mössbauer splittings were mostly 1.6 to 3 times too large."}, "notes": ["The gradients are for atoms at rest. Vzz is the tensor's principal value of largest size. A coupling is the size of eQVzz/h, for the isotope's tabulated quadrupole moment Q (Stone, IAEA, INDC(NDS)-0833, 2021). A site's number counts its element's sites in the structure's order.", "The gradients are those of the magnetic state, whose order, uneven filling of the orbitals or slight distortion can give a site a gradient or an asymmetry that the structure's symmetry forbids. Where it makes a site's atoms differ, the largest is given. An NQR line leaves out the hyperfine field of that order, which would split it.", "The remaining notes are on the crystal's structure and ground state.", "r²SCAN puts the magnetic metals Cr, Fe and Co too low in energy beside many of their compounds, so one that has been made can seem unstable, most of all where that element is among its competing phases.", "r²SCAN can give a metal moments that are too large, or that the real one lacks, and can choose the wrong order."], "caution": "Some of these results are doubtful; see the notes after them.", "values": {"sites": {"Mg1": {"Vzz_1e21_V_per_m2": -0.32, "asymmetry": 0.5, "Vzz_axis": "along b", "isotope": "25Mg", "quadrupole_coupling_size_MHz": 1.55, "highest_NQR_line_MHz": 0.446}, "Mg2": {"Vzz_1e21_V_per_m2": 0.03}, "Fe": {"Vzz_1e21_V_per_m2": 1.61, "asymmetry": 0.68}, "Rh1": {"Vzz_1e21_V_per_m2": -1.82, "asymmetry": 0.9}, "Rh2": {"Vzz_1e21_V_per_m2": null}, "Rh3": {"Vzz_1e21_V_per_m2": 0.66, "asymmetry": 0.43}}}, "structure": {"cell": {"a": 3.059, "b": 4.332, "c": 8.66}, "sites": [["Mg", "1a", 0, 0, 0], ["Mg", "2r", 0, 0.5, 0.2503], ["Fe", "1c", 0, 0, 0.5], ["Rh", "1f", 0.5, 0.5, 0], ["Rh", "1h", 0.5, 0.5, 0.5], ["Rh", "2s", 0.5, 0, 0.2637]], "relaxed_in": "r²SCAN", "starting_structure": "a calculated one from the Alexandria database"}, "ground_state": {"method": "r²SCAN", "program": "dft", "energy_above_hull_meV_per_atom": 6, "magnetic_order": "antiferromagnetic"}, "notes_on_the_results": {"notes": ["In 10²¹ V/m², Vzz comes out as +1.07 (asymmetry 0.37) at Rh2. That isn't given as a value, since it changes much with the k-points.", "At Mg1, a coarser mesh of k-points changes the gradient by 7%.", "At Mg2, a coarser mesh of k-points changes the gradient by 27%.", "At Fe, Rh1 and Rh3, a coarser mesh of k-points may change the gradient by up to a quarter, or by 0.04 × 10²¹ V/m² where it is small.", "At Mg2 the asymmetry comes out as 0.30, with Vzz along b, and 25Mg's coupling and highest NQR line as 0.157 and 0.046 MHz. Only Vzz is given as a value, and it shows only that the gradient is near zero, since in a metal so small a one may be mostly the k-mesh's noise.", "Where the asymmetry is near 1, Vzz's sign and axis say little."]}, "run_times": {"this_property": ["r²SCAN single point with electric field gradients, 2 runs (16 atoms, spin-polarised): 30 s (352 k-points) and 49 s (816 k-points) on 16 vCPUs (AMD EPYC)."]}}